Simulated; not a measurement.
{"formula": "RbOsTeO6", "space_group": "P312", "property": "electric field gradients and quadrupole couplings", "method": {"name": "r²SCAN", "program": "dft", "known_error": "These runs use the DFT code's usual PAW data, as the ground state did."}, "notes": ["The gradients are for atoms at rest. Vzz is the tensor's principal value of largest size. A coupling is the size of eQVzz/h, for the isotope's tabulated quadrupole moment Q (Stone, IAEA, INDC(NDS)-0833, 2021).", "Spin–orbit coupling is left out, which can move the gradients at and beside Os and Te. In our tests it moved some heavy elements' by next to nothing, and Bi's in Bi₂Se₃ by over half.", "We haven't compared a gradient at Os with measurement, so the known error doesn't cover it.", "The gradients are those of the magnetic state, whose order, uneven filling of the orbitals or slight distortion can give a site a gradient or an asymmetry that the structure's symmetry forbids. Where it makes a site's atoms differ, the largest is given. An NQR line leaves out the hyperfine field of that order, which would split it.", "The gradient at Os depends on how its open d shell is filled, which spin–orbit coupling, left out here, can change. In our tests on four salts of Fe with nearly degenerate d orbitals, the splittings were mostly 1.6 to 3 times too large.", "The remaining notes are on the crystal's structure and ground state.", "The magnetic orders were compared without spin–orbit coupling, which is strong on Os, and can change which is lowest.", "r²SCAN can choose the wrong magnetic order, or give one to a crystal that really has none."], "caution": "The crystal's structure or ground state is in some doubt; see the notes after the results.", "structure": {"cell": {"a": 5.229, "c": 6.358}, "sites": [["Rb", "1a", 0, 0, 0], ["Os", "1d", "1/3", "2/3", 0.5], ["Te", "1f", "2/3", "1/3", 0.5], ["O", "6l", -0.0014, 0.3774, 0.669]], "relaxed_in": "r²SCAN", "starting_structure": "a calculated one from the Alexandria database"}, "values": {"sites": {"Rb": {"Vzz_1e21_V_per_m2": -6.69, "asymmetry": 0.01, "isotope": "87Rb", "quadrupole_coupling_size_MHz": 21.6, "highest_NQR_line_MHz": 10.8}, "Os": {"Vzz_1e21_V_per_m2": 8.73, "asymmetry": 0.13, "Vzz_axis": "along c", "isotope": "189Os", "quadrupole_coupling_size_MHz": 181, "highest_NQR_line_MHz": 91.0}, "Te": {"Vzz_1e21_V_per_m2": 5.97, "asymmetry": 0.24}, "O": {"Vzz_1e21_V_per_m2": 9.24, "asymmetry": 0.78, "isotope": "17O", "quadrupole_coupling_size_MHz": 5.72, "highest_NQR_line_MHz": 1.57}}}, "ground_state": {"method": "r²SCAN", "program": "dft", "energy_above_hull_meV_per_atom": 16, "magnetic_order": "antiferromagnetic"}, "notes_on_the_results": {"notes": ["By Löwdin's projections in the DFT code, Os's d orbitals hold 5.68 electrons, and dxy + dx²−y² − (dxz + dyz)/2 − dz² is +0.01, with z along the axis of Vzz. These counts move charge from anions to cations, so they compare only between sites with like neighbours, and to about 0.03 electron. A positive imbalance makes Vzz more positive, but uneven p orbitals, which aren't counted, often outweigh it.", "The remaining notes are on the crystal's structure and ground state.", "A non-collinear magnetic order, of which none was calculated, is likely to be lower.", "Without a U, the gap in r²SCAN of a compound with moments on an open d shell can be several times too narrow."]}, "run_times": {"this_property": ["r²SCAN single point with electric field gradients (18 atoms, 120 k-points, spin-polarised): 2.9 min on 4 vCPUs (Intel Xeon).", "r²SCAN single point (18 atoms, 120 k-points, spin-polarised): 41 s on 16 vCPUs (Intel Xeon).", "Together these used 23 vCPU-minutes."]}}